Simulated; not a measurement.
{"series": "Exchange of F in MF4 with H2, in the gas", "what_changes": "the central atom, M", "about": "These values are gathered from the members' own records, and the series may have further members that aren't given here. A pair of members is compared in the methods that have both. The methods disagree on it if two put it in opposite orders, each by more than any stated margin, and it's otherwise too close to tell if one is within that margin. Signs are counted likewise. A percentage is null where the mean size is within the margin. Agreement between methods doesn't show that they're right.", "quantities": [{"quantity": "the reaction's enthalpy at 298 K, in kJ/mol", "methods_and_checks": ["Single points, in Gaussian bases, on PBE0-D3(BJ) structures, with shared vibrational and spin–orbit terms. CCSD(T) is in a triple-zeta basis, with MP2's correction to quadruple zeta. A member may never have been made. The check that follows covers only the members that are marked as within it. On 30 measured exchange enthalpies (nearly all the mean, per ligand, of replacing all of a centre's halides, methyls or hydrides with HF or water), ωB97M-V is off by a mean of 5 kJ/mol (11%), and passes the marks that were set beforehand."], "members": [{"member": "TiF4", "ωB97M-V": 181.1, "PBE0-D3(BJ)": 182.9, "r²SCAN-D4": 205.9, "ωB97M(2)": 190.6, "CCSD(T)": 183.1}, {"member": "MoF4", "ωB97M-V": 62.6, "PBE0-D3(BJ)": 60.1, "r²SCAN-D4": 76.5, "ωB97M(2)": 68.5, "CCSD(T)": 52.5}, {"member": "WF4", "note": "In ωB97M-V, the saddle is a mixture of spins (⟨S²⟩ is 0.30, against 0.00 for a pure singlet), and its energy isn't corrected for that.", "ωB97M-V": 108.1, "PBE0-D3(BJ)": 89.5, "r²SCAN-D4": 119.8, "ωB97M(2)": 122.0, "CCSD(T)": 116.7}], "agreement": {"margin": 4.0, "all methods": {"on_each_member's_sign": {"agree": 3, "disagree": 0}, "on_each_pair's_order": {"agree": 3, "disagree": 0}}, "PBE0-D3(BJ) against ωB97M-V": {"on_each_member's_sign": {"agree": 3, "disagree": 0}, "on_each_pair's_order": {"agree": 3, "disagree": 0}, "mean_difference": -6.43, "mean_absolute_difference_as_percent_of_the_mean_size": 6.5, "mean_absolute_difference_in_changes_between_members_as_percent_of_their_mean_size": 17.2}, "r²SCAN-D4 against ωB97M-V": {"on_each_member's_sign": {"agree": 3, "disagree": 0}, "on_each_pair's_order": {"agree": 3, "disagree": 0}, "mean_difference": 16.8, "mean_absolute_difference_as_percent_of_the_mean_size": 14.3, "mean_absolute_difference_in_changes_between_members_as_percent_of_their_mean_size": 11.1}, "ωB97M(2) against ωB97M-V": {"on_each_member's_sign": {"agree": 3, "disagree": 0}, "on_each_pair's_order": {"agree": 3, "disagree": 0}, "mean_difference": 9.77, "mean_absolute_difference_as_percent_of_the_mean_size": 8.3, "mean_absolute_difference_in_changes_between_members_as_percent_of_their_mean_size": 6.8}, "CCSD(T) against ωB97M-V": {"on_each_member's_sign": {"agree": 3, "disagree": 0}, "on_each_pair's_order": {"agree": 3, "disagree": 0}, "mean_difference": 0.167, "mean_absolute_difference_as_percent_of_the_mean_size": 5.9, "mean_absolute_difference_in_changes_between_members_as_percent_of_their_mean_size": 15.8}}}, {"quantity": "the saddle point's enthalpy over the separate reactants at 298 K, in kJ/mol", "methods_and_checks": ["Single points, in Gaussian bases, on PBE0-D3(BJ) structures, with shared vibrational and spin–orbit terms. CCSD(T) is in a triple-zeta basis, with MP2's correction to quadruple zeta. A member may never have been made. The check that follows covers only the members that are marked as within it. A check on 9 measured activation energies (of β-hydride elimination from alkyls of B, Al and Ga, and of the decay of SiH4, Si2H6 and GeH4) missed its marks, as only 5 gave a saddle in PBE0. With ωB97M-V added for such saddles, 9 of the same cases give one, and ωB97M-V is off by a mean of 10 kJ/mol (6.3%), and most on Si2H6, whose saddle lies under its products. Its changes between like molecules are 83% off, and too few are clear for a verdict. Any complex of the two reactants isn't calculated here. Where a Lewis acid meets a base such as NH3 or H2O, the barrier from their complex can be higher by 100 kJ/mol or more."], "members": [{"member": "TiF4", "note": "In enthalpy the saddle lies below the separate products, so parting those takes more than this barrier.", "ωB97M-V": 178.9, "PBE0-D3(BJ)": 170.1, "r²SCAN-D4": 173.0, "ωB97M(2)": 183.3, "CCSD(T)": 181.6}, {"member": "MoF4", "note": "Oxidative addition followed by reductive elimination, a common path on a centre with d electrons to spare, wasn't searched.", "ωB97M-V": 124.8, "PBE0-D3(BJ)": 117.4, "r²SCAN-D4": 112.7, "ωB97M(2)": 125.7, "CCSD(T)": 125.4}, {"member": "WF4", "note": "The saddle is a singlet, and leads to products of that spin or to their complex. Reaching the triplet product needs a change of spin, and a saddle in that spin may lie lower. Oxidative addition followed by reductive elimination, a common path on a centre with d electrons to spare, wasn't searched. In ωB97M-V, the saddle is a mixture of spins (⟨S²⟩ is 0.30, against 0.00 for a pure singlet), and its energy isn't corrected for that.", "ωB97M-V": 133.5, "PBE0-D3(BJ)": 117.4, "r²SCAN-D4": 118.6, "ωB97M(2)": 138.0, "CCSD(T)": 143.2}], "agreement": {"margin": 4.0, "all methods": {"on_each_member's_sign": {"agree": 3, "disagree": 0}, "on_each_pair's_order": {"agree": 2, "disagree": 0, "too_close_to_tell": 1}}, "PBE0-D3(BJ) against ωB97M-V": {"on_each_member's_sign": {"agree": 3, "disagree": 0}, "on_each_pair's_order": {"agree": 2, "disagree": 0, "too_close_to_tell": 1}, "mean_difference": -10.8, "mean_absolute_difference_as_percent_of_the_mean_size": 7.4, "mean_absolute_difference_in_changes_between_members_as_percent_of_their_mean_size": 16.1}, "r²SCAN-D4 against ωB97M-V": {"on_each_member's_sign": {"agree": 3, "disagree": 0}, "on_each_pair's_order": {"agree": 3, "disagree": 0}, "mean_difference": -11.0, "mean_absolute_difference_as_percent_of_the_mean_size": 7.5, "mean_absolute_difference_in_changes_between_members_as_percent_of_their_mean_size": 16.6}, "ωB97M(2) against ωB97M-V": {"on_each_member's_sign": {"agree": 3, "disagree": 0}, "on_each_pair's_order": {"agree": 3, "disagree": 0}, "mean_difference": 3.27, "mean_absolute_difference_as_percent_of_the_mean_size": 2.2, "mean_absolute_difference_in_changes_between_members_as_percent_of_their_mean_size": 6.7}, "CCSD(T) against ωB97M-V": {"on_each_member's_sign": {"agree": 3, "disagree": 0}, "on_each_pair's_order": {"agree": 3, "disagree": 0}, "mean_difference": 4.33, "mean_absolute_difference_as_percent_of_the_mean_size": 3.0, "mean_absolute_difference_in_changes_between_members_as_percent_of_their_mean_size": 16.8}}}]}